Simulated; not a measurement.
{"formula": "RbKPb2F6", "space_group": "Amm2", "property": "band gap", "method": {"name": "HSE06, without phonons or spin–orbit coupling, but for the values that name the coupling", "program": "dft", "known_error": "In our tests on ten halides of Tl or Pb, HSE06 without spin–orbit coupling missed the measured gap by 0.3 eV on average, either way."}, "notes": ["The change that spin–orbit coupling makes to the gap is from HSE06 made self-consistent with it.", "In our tests on five halides of Tl or Pb, HSE06's gap with the coupling was 0.4 to 1.0 eV narrower than the measured one.", "Coordinates of k are in the reciprocal axes of the conventional cell."], "values": {"band_gap_eV": 4.56, "gap_type": "indirect", "valence_top_at": "zone-boundary point k = (0.5, 0, 0)", "conduction_bottom_at": "zone-boundary point k = (0, 0, 1)", "least_direct_gap_eV": 4.76, "least_direct_gap_at": "zone-boundary point k = (0.5, 0, 0)", "band_gap_with_spin_orbit_eV": 4.35, "least_direct_gap_with_spin_orbit_eV": 4.4}, "structure": {"cell": {"a": 4.691, "b": 9.014, "c": 9.774}, "sites": [["Rb", "2a", 0, 0, 0], ["K", "2a", 0, 0, 0.4143], ["Pb", "4e", 0.5, 0.2367, 0.7188], ["F", "2b", 0.5, 0, 0.1778], ["F", "2b", 0.5, 0, 0.84], ["F", "4d", 0, 0.2182, 0.237], ["F", "4e", 0.5, 0.1812, 0.4355]], "relaxed_in": "r²SCAN", "starting_structure": "a calculated one, made by putting other elements into a structure from the Materials Project or the Crystallography Open Database and relaxing it with the learned potential PET-OMat"}, "ground_state": {"method": "r²SCAN", "program": "dft", "energy_above_hull_meV_per_atom": 35, "band_gap_eV": 3.89, "band_gap_with_spin_orbit_eV": 3.67, "magnetic_order": "none"}, "run_times": {"this_property": ["HSE06 single point with band energies, 2 runs (10 atoms): 6 s (16 k-points, bands at 2 k-points) and 7 s (36 k-points, bands at 4 k-points) on 16 vCPUs (AMD EPYC).", "HSE06+SOC single point with band energies (10 atoms, 16 k-points, bands at 2 k-points): 50 s on 16 vCPUs (AMD EPYC).", "Together these used 17 vCPU-minutes."]}}